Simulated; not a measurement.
{"material": "In(101) on IrSi(011) (MnP structure)", "family": "metal films on silicides and a germanide", "design": {"metal": "In(101)", "substrate": "IrSi(011)"}, "interface": "In(101) on IrSi(011) (MnP structure)", "metal_structure": "body-centred tetragonal", "model": "A clean film on a clean face, at 0 K. It is strained to a common cell with at least six of its atoms to a layer, and never to a smaller one or a multiple of that, even where the two lattices match, so it usually meets the face at many different sites. The work of adhesion is the work to part them, or twice the metal's surface energy if that is less. The contact angle follows from it by the Young–Dupré equation.", "method": "r²SCAN+rVV10 with PAW at 450 eV, in the DFT code. The learned potential PET-MAD searched for the face's reconstruction and the film's placing, and DFT relaxed the lowest that it found, with the ceramic's lower half held and the film's outer layers rigid. There is no dipole correction. Each material's crystal and surface energy, and an insulator's band edges, were calculated once beforehand, and aren't among this design's timed runs.", "check_against_measurements": {"summary": "No measurement of wetting was found for these crystals, so the values are unchecked. On insulating oxides and halides, the same method's changes were 0.73 J/m² off, against 0.84 for predicting none.", "properties": {}}, "known_limit": "The work to part is the strained film's, while the metal's surface energy is the unstrained one. The contact angle, the cap on the work of adhesion and any interface energy therefore mix the two, and may be biased where the strain changes the film's area by over 5%, as it does in this cell. The size of that bias wasn't calculated.", "work_of_adhesion_J_per_m2": 1.03, "work_to_part_J_per_m2": 1.94, "work_to_part_before_sides_relax_J_per_m2": 2.29, "work_to_part_by_PET_MAD_J_per_m2": 1.48, "given_back_as_sides_relax_J_per_m2": {"film": 0.21, "ceramic": 0.14}, "contact_angle_degrees": 0, "metal_surface_energy_J_per_m2": 0.52, "ceramic_surface_energy_mean_of_both_faces_J_per_m2": 2.0, "first_layer_above_highest_ceramic_atom_angstrom": 2.08, "first_layer_to_nearest_ceramic_atom": {"In–Si": {"least_angstrom": 2.68, "mean_angstrom": 2.95, "film_atoms": 13, "film_atoms_near_the_least": 9, "near_means_within_angstrom": 0.35}, "In–Ir": {"least_angstrom": 2.74, "mean_angstrom": 3.33, "film_atoms": 13, "film_atoms_near_the_least": 7, "near_means_within_angstrom": 0.35}}, "in_the_top_angstrom_of_a_cell_of_the_bare_face": "2 Si and 4 Ir", "area_angstrom2": 117.1, "film_principal_strains": [0.0168, -0.0672], "angle_as_laid_between_film_shortest_in_plane_bond_and_face_shortest_repeat_degrees": 32.5, "k_mesh": [5, 1, 1], "crystals": ["IrSi is indexed in Pnma, with a = 5.536 Å, b = 3.232 Å, c = 6.268 Å, as DFT relaxed it. It started from the Crystallography Open Database's entry 1527672, which PET-MAD relaxed first."], "structure_relaxed_by_PET_MAD": {"cell_angstrom": [[5.536, 0.0, 0.0], [0.0, 21.156, 0.0], [0.0, 0.0, 29.045]], "elements": ["Si", "Si", "Si", "Si", "Si", "Si", "Ir", "Ir", "Ir", "Ir", "Ir", "Ir", "Ir", "Ir", "Ir", "Ir", "Ir", "Ir", "Si", "Si", "Si", "Si", "Si", "Si", "Si", "Si", "Si", "Si", "Si", "Si", "Ir", "Ir", "Ir", "Ir", "Ir", "Ir", "Ir", "Ir", "Ir", "Ir", "Ir", "Ir", "Si", "Si", "Si", "Si", "Si", "Si", "Si", "Si", "Si", "Si", "Si", "Si", "Ir", "Ir", "Ir", "Ir", "Ir", "Ir", "Ir", "Ir", "Ir", "Ir", "Ir", "Ir", "Si", "Si", "Si", "Si", "Si", "Si", "In", "In", "In", "In", "In", "In", "In", "In", "In", "In", "In", "In", "In", "In", "In", "In", "In", "In", "In", "In", "In", "In", "In", "In", "In", "In", "In", "In", "In", "In", "In", "In", "In", "In", "In", "In", "In", "In", "In", "In", "In", "In", "In", "In", "In", "In", "In", "In", "In", "In", "In", "In"], "positions_angstrom": [[4.542, 5.687, 5.501], [4.542, 12.739, 5.501], [4.542, 19.79, 5.501], [3.764, 2.162, 5.5], [3.764, 9.214, 5.5], [3.764, 16.265, 5.5], [0.044, 0.661, 6.12], [0.044, 7.713, 6.12], [0.044, 14.764, 6.12], [2.728, 4.188, 6.122], [2.728, 11.24, 6.122], [2.728, 18.292, 6.122], [5.46, 3.663, 6.328], [5.46, 10.715, 6.328], [5.46, 17.767, 6.328], [2.848, 0.137, 6.325], [2.848, 7.189, 6.325], [2.848, 14.241, 6.325], [1.053, 5.709, 6.996], [1.053, 12.761, 6.996], [1.053, 19.812, 6.996], [1.719, 2.183, 6.997], [1.719, 9.235, 6.997], [1.719, 16.287, 6.997], [4.516, 0.158, 8.15], [4.516, 7.21, 8.15], [4.516, 14.262, 8.15], [3.79, 3.684, 8.152], [3.79, 10.736, 8.152], [3.79, 17.788, 8.152], [0.01, 2.192, 8.902], [0.01, 9.244, 8.902], [0.01, 16.296, 8.902], [2.758, 5.718, 8.902], [2.758, 12.77, 8.902], [2.758, 19.822, 8.902], [5.528, 5.228, 9.143], [5.532, 12.281, 9.126], [5.53, 19.327, 9.137], [2.777, 1.7, 9.133], [2.775, 8.745, 9.135], [2.775, 15.799, 9.14], [1.038, 0.203, 9.896], [1.048, 7.242, 9.93], [1.033, 14.302, 9.91], [1.736, 3.728, 9.912], [1.74, 10.774, 9.906], [1.733, 17.828, 9.905], [3.802, 5.167, 11.05], [3.786, 12.197, 11.011], [3.798, 19.235, 11.014], [4.515, 1.621, 11.016], [4.501, 8.659, 11.018], [4.511, 15.718, 11.022], [0.038, 3.643, 11.766], [0.041, 10.712, 11.718], [0.038, 17.747, 11.758], [2.74, 0.112, 11.737], [2.728, 7.191, 11.802], [2.73, 14.226, 11.768], [5.524, 6.64, 11.972], [5.518, 13.686, 11.941], [5.532, 20.729, 11.924], [2.781, 3.109, 11.937], [2.787, 10.165, 11.964], [2.782, 17.206, 11.935], [1.024, 1.608, 12.703], [0.944, 8.716, 12.708], [1.013, 15.722, 12.721], [1.798, 5.151, 12.72], [1.755, 12.213, 12.736], [1.765, 19.255, 12.706], [7.204, 1.788, 15.412], [8.073, 5.046, 15.514], [8.796, 8.123, 14.347], [9.796, 11.068, 14.198], [9.499, 14.22, 14.238], [9.824, 17.691, 14.206], [9.569, 21.129, 14.205], [9.989, 3.066, 14.277], [10.898, 5.975, 14.744], [6.099, 9.023, 15.506], [6.807, 12.265, 15.464], [6.663, 15.935, 15.439], [7.012, 19.307, 15.42], [7.423, 3.664, 18.1], [7.78, 7.256, 17.775], [8.094, 10.571, 17.864], [8.742, 14.064, 17.181], [9.205, 17.222, 17.16], [9.908, 20.328, 17.062], [10.144, 2.166, 17.989], [10.415, 5.435, 17.982], [10.561, 8.638, 18.234], [10.858, 11.965, 18.154], [5.972, 15.098, 18.249], [6.448, 18.281, 18.268], [7.24, 21.457, 18.1], [6.066, 1.981, 20.846], [6.492, 5.235, 20.846], [6.918, 8.49, 20.846], [7.344, 11.745, 20.846], [7.77, 15.0, 20.846], [8.195, 18.254, 20.846], [8.621, 21.509, 20.846], [9.047, 3.608, 20.846], [9.473, 6.863, 20.846], [9.899, 10.117, 20.846], [10.325, 13.372, 20.846], [10.75, 16.627, 20.846], [11.176, 19.882, 20.846], [8.022, 2.139, 23.545], [8.448, 5.393, 23.545], [8.874, 8.648, 23.545], [9.299, 11.903, 23.545], [9.725, 15.158, 23.545], [10.151, 18.412, 23.545], [10.577, 21.667, 23.545], [11.003, 3.766, 23.545], [5.893, 7.021, 23.545], [6.318, 10.276, 23.545], [6.744, 13.53, 23.545], [7.17, 16.785, 23.545], [7.596, 20.04, 23.545]]}, "structure_relaxed_by_DFT": {"cell_angstrom": [[5.536, 0.0, 0.0], [0.0, 21.156, 0.0], [0.0, 0.0, 29.045]], "elements": ["Si", "Si", "Si", "Si", "Si", "Si", "Ir", "Ir", "Ir", "Ir", "Ir", "Ir", "Ir", "Ir", "Ir", "Ir", "Ir", "Ir", "Si", "Si", "Si", "Si", "Si", "Si", "Si", "Si", "Si", "Si", "Si", "Si", "Ir", "Ir", "Ir", "Ir", "Ir", "Ir", "Ir", "Ir", "Ir", "Ir", "Ir", "Ir", "Si", "Si", "Si", "Si", "Si", "Si", "Si", "Si", "Si", "Si", "Si", "Si", "Ir", "Ir", "Ir", "Ir", "Ir", "Ir", "Ir", "Ir", "Ir", "Ir", "Ir", "Ir", "Si", "Si", "Si", "Si", "Si", "Si", "In", "In", "In", "In", "In", "In", "In", "In", "In", "In", "In", "In", "In", "In", "In", "In", "In", "In", "In", "In", "In", "In", "In", "In", "In", "In", "In", "In", "In", "In", "In", "In", "In", "In", "In", "In", "In", "In", "In", "In", "In", "In", "In", "In", "In", "In", "In", "In", "In", "In", "In", "In"], "positions_angstrom": [[4.542, 5.687, 5.501], [4.542, 12.739, 5.501], [4.542, 19.79, 5.501], [3.764, 2.162, 5.5], [3.764, 9.214, 5.5], [3.764, 16.265, 5.5], [0.044, 0.661, 6.12], [0.044, 7.713, 6.12], [0.044, 14.764, 6.12], [2.728, 4.188, 6.122], [2.728, 11.24, 6.122], [2.728, 18.292, 6.122], [5.46, 3.663, 6.328], [5.46, 10.715, 6.328], [5.46, 17.767, 6.328], [2.848, 0.137, 6.325], [2.848, 7.189, 6.325], [2.848, 14.241, 6.325], [1.053, 5.709, 6.996], [1.053, 12.761, 6.996], [1.053, 19.812, 6.996], [1.719, 2.183, 6.997], [1.719, 9.235, 6.997], [1.719, 16.287, 6.997], [4.516, 0.158, 8.15], [4.516, 7.21, 8.15], [4.516, 14.262, 8.15], [3.79, 3.684, 8.152], [3.79, 10.736, 8.152], [3.79, 17.788, 8.152], [0.01, 2.192, 8.902], [0.01, 9.244, 8.902], [0.01, 16.296, 8.902], [2.758, 5.718, 8.902], [2.758, 12.77, 8.902], [2.758, 19.822, 8.902], [5.52, 5.241, 9.169], [5.527, 12.293, 9.128], [5.525, 19.353, 9.154], [2.78, 1.723, 9.15], [2.779, 8.768, 9.158], [2.779, 15.817, 9.16], [1.047, 0.22, 9.871], [1.051, 7.258, 9.904], [1.043, 14.305, 9.887], [1.712, 3.734, 9.908], [1.731, 10.792, 9.876], [1.724, 17.842, 9.866], [3.779, 5.165, 11.048], [3.774, 12.208, 11.007], [3.778, 19.248, 11.007], [4.537, 1.652, 11.019], [4.518, 8.663, 11.019], [4.527, 15.719, 11.021], [0.027, 3.681, 11.838], [0.054, 10.738, 11.7], [0.042, 17.762, 11.723], [2.738, 0.137, 11.726], [2.714, 7.202, 11.789], [2.733, 14.242, 11.775], [5.5, 6.642, 11.934], [5.504, 13.697, 11.908], [5.511, 20.732, 11.887], [2.789, 3.116, 11.934], [2.811, 10.157, 11.91], [2.8, 17.211, 11.886], [1.026, 1.616, 12.689], [0.955, 8.733, 12.692], [1.031, 15.748, 12.695], [1.794, 5.18, 12.715], [1.748, 12.222, 12.707], [1.751, 19.268, 12.678], [7.202, 1.789, 15.355], [8.003, 5.051, 15.471], [8.792, 8.121, 14.319], [9.742, 11.039, 14.152], [9.526, 14.195, 14.235], [9.846, 17.701, 14.152], [9.572, 21.098, 14.178], [9.952, 3.03, 14.293], [10.822, 5.955, 14.64], [6.102, 9.061, 15.429], [6.719, 12.356, 15.359], [6.666, 15.961, 15.368], [6.967, 19.444, 15.346], [7.527, 3.674, 18.06], [7.708, 7.326, 17.635], [7.931, 10.654, 17.732], [8.507, 14.19, 17.14], [9.176, 17.268, 17.038], [9.908, 20.323, 17.076], [10.23, 2.224, 17.756], [10.486, 5.484, 17.844], [10.424, 8.692, 18.105], [10.655, 12.047, 17.965], [5.774, 15.163, 18.151], [6.504, 18.298, 18.139], [7.264, 21.506, 18.025], [6.094, 1.967, 20.703], [6.52, 5.222, 20.703], [6.946, 8.477, 20.703], [7.372, 11.732, 20.703], [7.798, 14.986, 20.703], [8.224, 18.241, 20.703], [8.65, 21.496, 20.703], [9.075, 3.595, 20.703], [9.501, 6.849, 20.703], [9.927, 10.104, 20.703], [10.353, 13.359, 20.703], [10.779, 16.614, 20.703], [11.205, 19.868, 20.703], [8.05, 2.125, 23.402], [8.476, 5.38, 23.402], [8.902, 8.635, 23.402], [9.328, 11.89, 23.402], [9.754, 15.144, 23.402], [10.179, 18.399, 23.402], [10.605, 21.654, 23.402], [11.031, 3.753, 23.402], [5.921, 7.008, 23.402], [6.347, 10.262, 23.402], [6.773, 13.517, 23.402], [7.198, 16.772, 23.402], [7.624, 20.026, 23.402]]}, "work_of_adhesion_is_capped": "The calculated work to part is larger than the metal's own work of cohesion, so the work of adhesion is the latter. The work to part is the interface's, and a margin of under about 0.1 J/m² doesn't settle which would break first.", "notes_on_the_results": {"warnings": ["In every placing that PET-MAD tried, some atom left its layer, so this interface is not abrupt."]}, "run_times": ["search of a film's placings with PET-MAD (124 atoms): 176 s on 16 vCPUs (AMD EPYC).", "r²SCAN+rVV10 relaxation of a slab, 5 runs (52 to 124 atoms): 35 to 421 s each on 16 vCPUs (AMD EPYC)."]}